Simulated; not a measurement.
{"formula": "SbNSe", "space_group": "P2_1/c", "property": "spin–orbit splittings at the band edges", "method": {"name": "r²SCAN with spin–orbit coupling", "program": "dft", "known_error": "In our tests on 11 semiconductors with no atom heavier than tellurium, r²SCAN's split-off energies were typically 5% under the measured ones (in Carrier and Wei, arXiv:cond-mat/0403409), while its gaps are usually too narrow, and its spin splittings have had only one test against measurement (Sakano et al., arXiv:1205.3005)."}, "notes": ["The bands, and so the gap, were made self-consistent with spin–orbit coupling, with no atom moved.", "The crystal has an inversion, which with time reversal keeps every level twofold, so no band's spins are split.", "Coordinates of k are in the reciprocal axes of the conventional cell.", "The remaining notes are on the crystal's structure and ground state.", "The gap in r²SCAN+rVV10 is typically 20 to 30% too narrow, by our tests.", "With spin–orbit coupling a gap in r²SCAN+rVV10 is usually too narrow, so it needn't be nearer the real one than the gap without."], "structure": {"cell": {"a": 8.818, "b": 5.057, "c": 8.945, "beta": 93.72}, "sites": [["Sb", "4e", 0.0904, 0.1725, 0.1017], ["N", "4e", 0.4762, -0.0183, 0.054], ["Se", "4e", 0.1656, 0.6867, 0.8058]], "relaxed_in": "r²SCAN+rVV10", "starting_structure": "a calculated one from the Alexandria database"}, "values": {"r²SCAN_gap_without_the_coupling_eV": 1.44, "r²SCAN_gap_with_the_coupling_eV": 1.33, "valence_top_at": "zone-boundary point k = (0.5, 0.5, −0.5)", "conduction_bottom_at": "zone-boundary point k = (0.5, 0, 0)", "valence_spin_splitting_meV": 0, "valence_spin_splitting_coefficient_α_eV_Å": 0, "conduction_spin_splitting_meV": 0, "conduction_spin_splitting_coefficient_α_eV_Å": 0}, "ground_state": {"method": "r²SCAN+rVV10", "program": "dft", "energy_above_hull_meV_per_atom": 95, "magnetic_order": "none"}, "notes_on_the_results": {"notes": ["Without the coupling, neither edge is a threefold level that lies clear of the other bands, so no split-off energy is given."]}, "run_times": {"this_property": ["r²SCAN single point, 2 runs (12 atoms): 9 s (24 k-points) and 16 s (90 k-points) on 4 vCPUs (AMD EPYC).", "r²SCAN single point with band energies (12 atoms, 24 k-points, bands at 47 k-points): 10 s on 16 vCPUs (AMD EPYC).", "r²SCAN single point with band energies, 3 runs (12 atoms, 24 k-points): from 11 s (bands at 8 k-points) to 15 s (bands at 19 k-points) on 4 vCPUs (AMD EPYC), summing to 37 s.", "r²SCAN+SOC single point with band energies (12 atoms, 24 k-points, with a search for the band edges over many further k-points): 13 s on 16 vCPUs (AMD EPYC).", "Together these used 10 vCPU-minutes."]}}